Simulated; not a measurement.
{"formula": "Ti6SiSb2", "space_group": "P-62m", "property": "Mössbauer parameters", "of": {"nucleus": "121Sb"}, "method": {"name": "r²SCAN", "program": "dft", "known_error": "In our tests its isomer shifts missed 16 measured ones by 0.5 mm/s on average, and its quadrupole couplings missed 83 measured ones of various elements, three of them Sb's, by 10% in the median."}, "notes": ["The parameters are for atoms at rest. Velocities are for the γ ray of 37.13 keV. The coupling is eQVzz, for the ground level's tabulated quadrupole moment Q of −543 mb (Stone, IAEA, INDC(NDS)-0833, 2021).", "The isomer shift is against InSb, from the density at the nucleus by a straight line that is fitted to the measured shifts of 16 sites. In our tests that line put InSb itself at +0.47 mm/s, and not at zero. How well it ranks similar crystals hasn't been tested.", "Spin–orbit coupling is left out, which can move the gradients at and beside Sb. In our tests it moved some heavy elements' by next to nothing, and Bi's in Bi₂Se₃ by over half."], "values": {"sites": {"Sb": {"isomer_shift_mm_per_s": 2.25, "quadrupole_coupling_mm_per_s": -1.87, "Vzz_1e21_V_per_m2": 4.27, "asymmetry": 0, "Vzz_axis": "along c"}}}, "structure": {"cell": {"a": 7.049, "c": 3.72}, "sites": [["Ti", "3f", 0.387, 0, 0], ["Ti", "3g", 0.7639, 0, 0.5], ["Si", "1a", 0, 0, 0], ["Sb", "2d", "1/3", "2/3", 0.5]], "relaxed_in": "r²SCAN", "starting_structure": "a calculated one from the Open Quantum Materials Database"}, "ground_state": {"method": "r²SCAN", "program": "dft", "energy_above_hull_meV_per_atom": 0, "magnetic_order": "none"}, "notes_on_the_results": {"notes": ["By Löwdin's projections, Sb's valence shell holds 1.52 s and 3.95 p electrons, of which the p orbital along the axis of Vzz holds 1.29 electrons, and the two across it 1.33 each on average. These counts move charge from anions to cations, so they compare only between sites with like neighbours, and to about 0.03 electron. In our tests an imbalance of under 0.2 electron followed the gradient poorly. In a few test crystals an s electron was worth about −19 mm/s of shift, and a p electron +1."]}, "run_times": {"this_property": ["r²SCAN single point with electric field gradients (9 atoms, 3,168 k-points): 19 s on 16 vCPUs (AMD EPYC).", "r²SCAN single point with electric field gradients (9 atoms, 1,377 k-points): 36 s on 4 vCPUs (AMD EPYC).", "r²SCAN single point (9 atoms, 637 k-points): 23 s on 4 vCPUs (AMD EPYC).", "Together these used 9.0 vCPU-minutes."]}}